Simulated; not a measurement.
{"formula": "CsCr2ThO8", "space_group": "P-1", "property": "electric field gradients and quadrupole couplings", "method": {"name": "r²SCAN+U (U = 1 eV on Cr)", "program": "dft", "known_error": "In our tests on 74 crystals, none a known magnet or with a U, 83 quadrupole couplings lay typically 10% from the measured ones, but small ones can be far off, and in four salts with nearly degenerate d orbitals Fe's Mössbauer splittings were mostly 1.6 to 3 times too large."}, "notes": ["The gradients are for atoms at rest. Vzz is the tensor's principal value of largest size. A coupling is the size of eQVzz/h, for the isotope's tabulated quadrupole moment Q (Stone, IAEA, INDC(NDS)-0833, 2021). A site's number counts its element's sites in the structure's order.", "Spin–orbit coupling is left out, which can move the gradients at and beside Th. In our tests it moved some heavy elements' by next to nothing, and Bi's in Bi₂Se₃ by over half.", "We haven't compared a gradient at Th with measurement, so the known error doesn't cover it.", "The gradients are those of the magnetic state, whose order, uneven filling of the orbitals or slight distortion can give a site a gradient or an asymmetry that the structure's symmetry forbids. Where it makes a site's atoms differ, the largest is given. An NQR line leaves out the hyperfine field of that order, which would split it.", "The remaining notes are on the crystal's structure and ground state.", "r²SCAN+U can choose the wrong magnetic order, or give one to a crystal that really has none.", "With a U, an order of the d orbitals can distort a crystal far more than it really does."], "caution": "The crystal's structure or ground state is in some doubt; see the notes after the results.", "structure": {"cell": {"a": 5.894, "b": 10.138, "c": 10.21, "alpha": 119.44, "beta": 106.72, "gamma": 90.44}, "sites": [["Cs", "1a", 0, 0, 0], ["Cs", "1e", 0.5, 0.5, 0], ["Cr", "2i", 0.1233, 0.4608, 0.2523], ["Cr", "2i", 0.3655, 0.0334, 0.7327], ["Th", "2i", 0.2561, 0.265, 0.5031], ["O", "2i", 0.0395, 0.3576, 0.0617], ["O", "2i", 0.0646, 0.4209, 0.6681], ["O", "2i", 0.0992, 0.9264, 0.6675], ["O", "2i", 0.1626, 0.3364, 0.3261], ["O", "2i", 0.3375, 0.1569, 0.6697], ["O", "2i", 0.4067, 0.571, 0.3275], ["O", "2i", 0.4409, 0.0777, 0.3345], ["O", "2i", 0.4628, 0.1259, 0.9226]], "relaxed_in": "r²SCAN+U (U = 1 eV on Cr)", "starting_structure": "a calculated one from the Alexandria database"}, "values": {"sites": {"Cs1": {"Vzz_1e21_V_per_m2": -3.68, "asymmetry": 0.62, "isotope": "133Cs", "quadrupole_coupling_size_MHz": 0.305, "highest_NQR_line_MHz": 0.063}, "Cs2": {"Vzz_1e21_V_per_m2": -3.22, "asymmetry": 0.8, "isotope": "133Cs", "quadrupole_coupling_size_MHz": 0.267, "highest_NQR_line_MHz": 0.053}, "Cr1": {"Vzz_1e21_V_per_m2": -7.36, "asymmetry": 0.54, "isotope": "53Cr", "quadrupole_coupling_size_MHz": 26.7, "highest_NQR_line_MHz": 14.0}, "Cr2": {"Vzz_1e21_V_per_m2": -0.84, "asymmetry": 0.28, "isotope": "53Cr", "quadrupole_coupling_size_MHz": 3.04, "highest_NQR_line_MHz": 1.54}, "Th": {"Vzz_1e21_V_per_m2": -23.7, "asymmetry": 0.13, "isotope": "229Th", "quadrupole_coupling_size_MHz": 1780, "highest_NQR_line_MHz": 532}, "O1": {"Vzz_1e21_V_per_m2": -3.8, "asymmetry": 0.18, "Vzz_axis": "at 90° to its shortest bond (to Cr)", "isotope": "17O", "quadrupole_coupling_size_MHz": 2.35, "highest_NQR_line_MHz": 0.701}, "O2": {"Vzz_1e21_V_per_m2": -3.8, "asymmetry": 0.63, "Vzz_axis": "at 90° to its shortest bond (to Cr)", "isotope": "17O", "quadrupole_coupling_size_MHz": 2.35, "highest_NQR_line_MHz": 0.661}, "O3": {"Vzz_1e21_V_per_m2": 4.17, "asymmetry": 0.52, "Vzz_axis": "towards a neighbouring Cr", "isotope": "17O", "quadrupole_coupling_size_MHz": 2.58, "highest_NQR_line_MHz": 0.738}, "O4": {"Vzz_1e21_V_per_m2": 4.95, "asymmetry": 0.57, "Vzz_axis": "towards a neighbouring Cr", "isotope": "17O", "quadrupole_coupling_size_MHz": 3.06, "highest_NQR_line_MHz": 0.869}, "O5": {"Vzz_1e21_V_per_m2": 4.19, "asymmetry": 0.49, "Vzz_axis": "towards a neighbouring Cr", "isotope": "17O", "quadrupole_coupling_size_MHz": 2.59, "highest_NQR_line_MHz": 0.746}, "O6": {"Vzz_1e21_V_per_m2": 4.57, "asymmetry": 0.64, "Vzz_axis": "towards a neighbouring Cr", "isotope": "17O", "quadrupole_coupling_size_MHz": 2.83, "highest_NQR_line_MHz": 0.795}, "O7": {"Vzz_1e21_V_per_m2": 4.17, "asymmetry": 0.53, "Vzz_axis": "towards a neighbouring Cr", "isotope": "17O", "quadrupole_coupling_size_MHz": 2.58, "highest_NQR_line_MHz": 0.738}, "O8": {"Vzz_1e21_V_per_m2": 2.02, "asymmetry": 0.03, "Vzz_axis": "towards a neighbouring Cr", "isotope": "17O", "quadrupole_coupling_size_MHz": 1.25, "highest_NQR_line_MHz": 0.376}}}, "ground_state": {"method": "r²SCAN+U", "program": "dft", "energy_above_hull_meV_per_atom": 82, "magnetic_order": "antiferromagnetic"}, "notes_on_the_results": {"notes": ["By Löwdin's projections, O4's p orbital along the axis of Vzz holds 1.50 electrons, and the two across it 1.68 each on average; O5's p orbital along the axis of Vzz holds 1.49 electrons, and the two across it 1.64 each on average; O6's p orbital along the axis of Vzz holds 1.51 electrons, and the two across it 1.68 each on average. These counts move charge from anions to cations, so they compare only between sites with like neighbours, and to about 0.03 electron. In our tests an imbalance of under 0.2 electron followed the gradient poorly.", "The remaining notes are on the crystal's structure and ground state.", "The crystal's relaxation began in space group P-3m1 with 12 atoms in the primitive cell, and didn't keep that symmetry.", "Against the structure on which the magnetic orders were first compared, the lowest one's relaxation shifts atoms by up to 0.17 Å.", "The electrons with a U may settle in several states, and this is the lowest that a search found in this cell.", "In our tests on oxides of tetravalent or pentavalent Cr, so narrow a gap in r²SCAN with a U was typically a quarter of HSE06's. So it may be several times too narrow, though the only one that we could set against measurement was too wide."]}, "run_times": {"this_property": ["r²SCAN+U single point with electric field gradients (48 atoms, 128 k-points, spin-polarised): 15 min on 32 vCPUs (Intel Xeon).", "r²SCAN+U single point (48 atoms, 128 k-points, spin-polarised): 24 min on 32 vCPUs (Intel Xeon).", "Together these used 21 vCPU-hours."]}}